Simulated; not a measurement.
{"formula": "CaAg2Al2", "space_group": "I4/mmm", "property": "electric field gradients and quadrupole couplings", "method": {"name": "r²SCAN", "program": "dft", "known_error": "In our tests on 74 crystals, 83 quadrupole couplings of various elements lay typically 10% from the measured ones, and within 25% four times in five, though small ones can be far off."}, "notes": ["The gradients are for atoms at rest. Vzz is the tensor's principal value of largest size. A coupling is the size of eQVzz/h, for the isotope's tabulated quadrupole moment Q (Stone, IAEA, INDC(NDS)-0833, 2021)."], "caution": "Some of these results are doubtful; see the notes after them.", "structure": {"cell": {"a": 4.229, "c": 11.615}, "sites": [["Ca", "2a", 0, 0, 0], ["Ag", "4e", 0, 0, 0.3823], ["Al", "4d", 0, 0.5, 0.25]], "relaxed_in": "r²SCAN", "starting_structure": "a calculated one from the Open Quantum Materials Database"}, "values": {"sites": {"Ca": {"Vzz_1e21_V_per_m2": 1.41, "asymmetry": 0.0, "isotope": "43Ca", "quadrupole_coupling_size_MHz": 1.39, "highest_NQR_line_MHz": 0.298}, "Ag": {"Vzz_1e21_V_per_m2": -1.89, "asymmetry": 0.0}, "Al": {"Vzz_1e21_V_per_m2": -0.5, "asymmetry": 0.0, "Vzz_axis": "along c", "isotope": "27Al", "quadrupole_coupling_size_MHz": 1.79, "highest_NQR_line_MHz": 0.536}}}, "ground_state": {"method": "r²SCAN", "program": "dft", "energy_above_hull_meV_per_atom": 62, "magnetic_order": "none"}, "notes_on_the_results": {"notes": ["At Al, a coarser mesh of k-points changes the gradient by 5%.", "By Löwdin's projections, Al's p orbital along the axis of Vzz holds 0.95 electrons, and the two across it 0.77 each on average. These counts move charge from anions to cations, so they compare only between sites with like neighbours, and to about 0.03 electron. In our tests an imbalance of under 0.2 electron followed the gradient poorly.", "At Ca and Ag, a coarser mesh of k-points may change the gradient by up to a quarter, or by 0.04 × 10²¹ V/m² where it is small."]}, "run_times": {"this_property": ["r²SCAN single point with electric field gradients, 2 runs (5 atoms): 18 s (1,944 k-points) and 35 s (4,000 k-points) on 4 vCPUs (Intel Xeon).", "r²SCAN single point (5 atoms, 864 k-points): 11 s on 4 vCPUs (Intel Xeon).", "Together these used 4.3 vCPU-minutes."]}}